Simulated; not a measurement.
{"series": "Crystals of M(C15H39N4Si3)(NHtBu) (C15H39N4Si3 is C[Si](C)(C)[N-]CCN(CC[N-][Si](C)(C)C)CC[N-][Si](C)(C)C; NHtBu is CC(C)(C)[NH-])", "what_changes": "the metal M, or the crystal's form", "about": "These values are gathered from the members' own records, and the series may have further members that aren't given here. A pair of members is compared in the methods that have both. The methods disagree on it if two put it in opposite orders, each by more than any stated margin, and it's otherwise too close to tell if one is within that margin. Signs are counted likewise. A percentage is null where the mean size is within the margin. Agreement between methods doesn't show that they're right.", "quantities": [{"quantity": "the static energy of sublimation, in kJ/mol", "methods_and_checks": ["Plane-wave PAW DFT in VASP 6.6.1, at 520 eV, without spin–orbit coupling. rev-vdW-DF2 relaxed the crystal, with its cell and in its starting symmetry unless a mode at Γ proved clearly unstable, and the free molecule. r²SCAN-D4, r²SCAN+rVV10 and, in all but the dearest crystals, PBE0-D4 are single points on those structures. The compound is taken to stay this crystal and to evaporate whole: melting, other crystal forms, the loss of a ligand and decomposition weren't calculated, so a value doesn't show that it can be sublimed. In a check against measurements, rev-vdW-DF2 met our marks for enthalpies and temperatures, but missed our mark for changes between like compounds. They're mostly halides, carbonyls, cyclopentadienyls and β-diketonates, with no amide or alkoxide. Some vibrations, single points and gases' shapes were redone after its first scores. On 69 measured crystals the enthalpy's mean error was 13% in rev-vdW-DF2, 13% in r²SCAN-D4, 19% in r²SCAN+rVV10 and 11% in PBE0-D4, with biases of +8%, +3%, +17% and +3%. Part of that is the measurements', as two of one compound differ by 13% on average, in the 39 that have several. In rev-vdW-DF2 the change between 92 like pairs was off by 14 kJ/mol (81% of its mean size), with the right sign in 40 of the 53 changes of 10 kJ/mol or more. On 29, the kelvins at which a measured pressure is reached were off by 8%, 12%, 8% and 12%, in that order of methods, and the pressures by a mean 1.0, 1.6, 1.0 and 1.7 powers of ten. For the 16 metal-organics, hypothetical packings included, log10 of the calculated pressure over the measured one averaged +1.2, +1.9, +0.1 and +2.4, and 9 M(acac)3's entropies of sublimation were 12 to 20% too high, which r²SCAN+rVV10's high enthalpies offset. Hypothetical packings were off by 24% in 25 enthalpies and 15% in 6 temperatures, in rev-vdW-DF2. The worst temperature, ZrBr4's, was off by -44%."], "members": [{"member": "Ti(C15H39N4Si3)(NHtBu) in Cc, hypothetical, packed as its analogue in COD 4068469", "rev-vdW-DF2": 138.9, "r²SCAN-D4": 118.7, "r²SCAN+rVV10": 138.1, "PBE0-D4": 115.2}, {"member": "Zr(C15H39N4Si3)(NHtBu) in Cc, COD 4068469", "rev-vdW-DF2": 140.6, "r²SCAN-D4": 118.0, "r²SCAN+rVV10": 138.0, "PBE0-D4": 115.8}, {"member": "Hf(C15H39N4Si3)(NHtBu) in Cc, hypothetical, packed as its analogue in COD 4068469", "rev-vdW-DF2": 140.8, "r²SCAN-D4": 118.3, "r²SCAN+rVV10": 138.6, "PBE0-D4": 116.1}], "agreement": {"margin": 2.0, "all methods": {"on_each_member's_sign": {"agree": 3, "disagree": 0}, "on_each_pair's_order": {"agree": 0, "disagree": 0, "too_close_to_tell": 3}}, "r²SCAN-D4 against rev-vdW-DF2": {"on_each_member's_sign": {"agree": 3, "disagree": 0}, "on_each_pair's_order": {"agree": 0, "disagree": 0, "too_close_to_tell": 3}, "mean_difference": -21.8, "mean_absolute_difference_as_percent_of_the_mean_size": 15.5, "mean_absolute_difference_in_changes_between_members_as_percent_of_their_mean_size": null}, "r²SCAN+rVV10 against rev-vdW-DF2": {"on_each_member's_sign": {"agree": 3, "disagree": 0}, "on_each_pair's_order": {"agree": 0, "disagree": 0, "too_close_to_tell": 3}, "mean_difference": -1.87, "mean_absolute_difference_as_percent_of_the_mean_size": 1.3, "mean_absolute_difference_in_changes_between_members_as_percent_of_their_mean_size": null}, "PBE0-D4 against rev-vdW-DF2": {"on_each_member's_sign": {"agree": 3, "disagree": 0}, "on_each_pair's_order": {"agree": 0, "disagree": 0, "too_close_to_tell": 3}, "mean_difference": -24.4, "mean_absolute_difference_as_percent_of_the_mean_size": 17.4, "mean_absolute_difference_in_changes_between_members_as_percent_of_their_mean_size": null}}}, {"quantity": "the temperature at which the crystal's vapour pressure is 133 Pa, in K", "methods_and_checks": ["Plane-wave PAW DFT in VASP 6.6.1, at 520 eV, without spin–orbit coupling. rev-vdW-DF2 relaxed the crystal, with its cell and in its starting symmetry unless a mode at Γ proved clearly unstable, and the free molecule. r²SCAN-D4, r²SCAN+rVV10 and, in all but the dearest crystals, PBE0-D4 are single points on those structures. The compound is taken to stay this crystal and to evaporate whole: melting, other crystal forms, the loss of a ligand and decomposition weren't calculated, so a value doesn't show that it can be sublimed. Every method shares rev-vdW-DF2's harmonic vibrations. The crystal has no thermal expansion or disorder, which overstates the entropy of sublimation and the pressure. The gas is ideal, with one conformer and any mirror image. Above its melting point the real pressure is the liquid's, which is lower. In a check against measurements, rev-vdW-DF2 met our marks for enthalpies and temperatures, but missed our mark for changes between like compounds. They're mostly halides, carbonyls, cyclopentadienyls and β-diketonates, with no amide or alkoxide. Some vibrations, single points and gases' shapes were redone after its first scores. On 69 measured crystals the enthalpy's mean error was 13% in rev-vdW-DF2, 13% in r²SCAN-D4, 19% in r²SCAN+rVV10 and 11% in PBE0-D4, with biases of +8%, +3%, +17% and +3%. Part of that is the measurements', as two of one compound differ by 13% on average, in the 39 that have several. In rev-vdW-DF2 the change between 92 like pairs was off by 14 kJ/mol (81% of its mean size), with the right sign in 40 of the 53 changes of 10 kJ/mol or more. On 29, the kelvins at which a measured pressure is reached were off by 8%, 12%, 8% and 12%, in that order of methods, and the pressures by a mean 1.0, 1.6, 1.0 and 1.7 powers of ten. For the 16 metal-organics, hypothetical packings included, log10 of the calculated pressure over the measured one averaged +1.2, +1.9, +0.1 and +2.4, and 9 M(acac)3's entropies of sublimation were 12 to 20% too high, which r²SCAN+rVV10's high enthalpies offset. Hypothetical packings were off by 24% in 25 enthalpies and 15% in 6 temperatures, in rev-vdW-DF2. The worst temperature, ZrBr4's, was off by -44%."], "members": [{"member": "Ti(C15H39N4Si3)(NHtBu) in Cc, hypothetical, packed as its analogue in COD 4068469", "rev-vdW-DF2": 469.0, "r²SCAN-D4": 399.0, "r²SCAN+rVV10": 466.0, "PBE0-D4": 386.0}, {"member": "Hf(C15H39N4Si3)(NHtBu) in Cc, hypothetical, packed as its analogue in COD 4068469", "rev-vdW-DF2": 471.0, "r²SCAN-D4": 393.0, "r²SCAN+rVV10": 463.0, "PBE0-D4": 385.0}], "agreement": {"margin": 5.0, "all methods": {"on_each_member's_sign": {"agree": 2, "disagree": 0}, "on_each_pair's_order": {"agree": 0, "disagree": 0, "too_close_to_tell": 1}}, "r²SCAN-D4 against rev-vdW-DF2": {"on_each_member's_sign": {"agree": 2, "disagree": 0}, "on_each_pair's_order": {"agree": 0, "disagree": 0, "too_close_to_tell": 1}, "mean_difference": -74.0, "mean_absolute_difference_as_percent_of_the_mean_size": 15.7, "mean_absolute_difference_in_changes_between_members_as_percent_of_their_mean_size": null}, "r²SCAN+rVV10 against rev-vdW-DF2": {"on_each_member's_sign": {"agree": 2, "disagree": 0}, "on_each_pair's_order": {"agree": 0, "disagree": 0, "too_close_to_tell": 1}, "mean_difference": -5.5, "mean_absolute_difference_as_percent_of_the_mean_size": 1.2, "mean_absolute_difference_in_changes_between_members_as_percent_of_their_mean_size": null}, "PBE0-D4 against rev-vdW-DF2": {"on_each_member's_sign": {"agree": 2, "disagree": 0}, "on_each_pair's_order": {"agree": 0, "disagree": 0, "too_close_to_tell": 1}, "mean_difference": -84.5, "mean_absolute_difference_as_percent_of_the_mean_size": 18.0, "mean_absolute_difference_in_changes_between_members_as_percent_of_their_mean_size": null}}}]}